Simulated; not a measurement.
{"formula": "AgNbTeO6", "space_group": "P-31c", "property": "Seebeck coefficient against doping and temperature", "of": {"carriers": "holes"}, "method": {"name": "Boltzmann equation at a constant relaxation time, on r²SCAN's bands with spin–orbit coupling", "program": "The DFT code and BoltzTraP2 26.3.1", "known_error": "In our tests on 18 doped crystals with gaps under 1 eV in r²SCAN, it missed 76 measured coefficients by 24 μV/K in the median, and nine in ten by under 100. Our checks add no k-points between the lines that a note describes, so a value can occasionally be off by several times what they show, above all where many bands cross near an edge, as in a supercell."}, "notes": ["Each mass is that of one parabolic band with as many holes and the same conductivity or Seebeck coefficient. Those are of the holes alone, and count the undoped crystal's own among them.", "The values without an axis are for grains of all orientations side by side.", "While one sign of carrier conducts, the coefficient depends on how the relaxation time changes with energy, and not on its length. The second set of values has scattering in proportion to the density of states, which in doped crystals missed measurements by more, nearly always falling short, and sometimes had the wrong sign.", "Doping only moves the Fermi level in the static crystal's bands, which is crude at 10²¹ per cm³. Phonon drag and polarons are left out, and whether the crystal can be so doped or so heated isn't calculated.", "The remaining notes are on the crystal's structure and ground state.", "r²SCAN puts Cu's and Ag's filled d levels too high, so such a compound's gap is typically 0.8 to 1.5 eV too narrow, and can close."], "caution": "Some of these results are doubtful; see the notes after them.", "structure": {"cell": {"a": 5.298, "c": 10.131}, "sites": [["Ag", "2b", 0, 0, 0], ["Nb", "2c", "1/3", "2/3", 0.25], ["Te", "2d", "2/3", "1/3", 0.25], ["O", "12i", 0.0096, 0.3876, 0.6441]], "relaxed_in": "r²SCAN", "starting_structure": "a calculated one from the Alexandria database"}, "values": {"net_doping_per_cm3": [1e+18, 1e+19, 1e+20, 1e+21], "seebeck_coefficient_microvolt_per_K": {"300 K": [680, 482, 288, 122], "600 K": [722, 575, 378, 188], "900 K": [-330, 280, 413, 222]}, "seebeck_coefficient_with_scattering_by_density_of_states_microvolt_per_K": {"300 K": [610, 412, 218, 46], "600 K": [390, 509, 316, 131], "900 K": [-510, -326, 334, 178]}, "seebeck_coefficient_by_axis_microvolt_per_K": {"a": {"300 K": [677, 479, 285, 118], "600 K": [676, 567, 370, 178], "900 K": [-441, 96, 399, 211]}, "c": {"300 K": [683, 485, 291, 126], "600 K": [780, 584, 387, 198], "900 K": [576, 607, 428, 233]}}, "conductivity_over_relaxation_time_1e18_per_ohm_m_s": {"300 K": [0.013, 0.13, 1.2, 9.5], "600 K": [0.0078, 0.076, 0.74, 6.5], "900 K": [0.082, 0.076, 0.53, 4.9]}, "conductivity_over_relaxation_time_by_axis_1e18_per_ohm_m_s": {"a": {"300 K": [0.011, 0.11, 1.0, 7.9], "600 K": [0.0065, 0.062, 0.61, 5.2], "900 K": [0.11, 0.073, 0.42, 3.8]}, "c": {"300 K": [0.016, 0.16, 1.6, 13], "600 K": [0.01, 0.1, 1.0, 9.0], "900 K": [0.027, 0.082, 0.76, 7.1]}}, "undoped_seebeck_coefficient_microvolt_per_K": {"600 K": -500, "900 K": -386}, "undoped_seebeck_coefficient_with_scattering_by_density_of_states_microvolt_per_K": {"600 K": -723, "900 K": -504}, "undoped_seebeck_coefficient_by_axis_microvolt_per_K": {"a": {"600 K": -631, "900 K": -470}, "c": {"600 K": 659, "900 K": 532}}, "undoped_conductivity_over_relaxation_time_1e18_per_ohm_m_s": {"600 K": 0.0034, "900 K": 0.094}, "undoped_conductivity_over_relaxation_time_by_axis_1e18_per_ohm_m_s": {"a": {"600 K": 0.0045, "900 K": 0.13}, "c": {"600 K": 0.001, "900 K": 0.024}}, "undoped_carriers_of_each_sign_per_cm3": {"600 K": 8e+16, "900 K": 2.5e+18}, "fermi_level_below_the_valence_band_top_eV": {"300 K": [-0.14, -0.08, -0.02, 0.06], "600 K": [-0.36, -0.24, -0.12, 0.01], "900 K": [-0.5, -0.41, -0.23, -0.04]}, "conductivity_mass_in_electron_masses": {"300 K": [2.2, 2.2, 2.3, 3.0], "600 K": [3.7, 3.7, 3.8, 4.3], "900 K": [5.2, 5.3, 5.3, 5.8]}, "seebeck_mass_in_electron_masses": {"300 K": [4.2, 4.2, 4.3, 4.6], "600 K": [4.4, 4.4, 4.4, 4.3], "900 K": [4.0, 4.0, 4.0, 3.9]}, "highest_power_factor_over_relaxation_time_1e10_W_per_m_K2_s": {"300 K": 15, "600 K": 23, "900 K": 24}, "doping_at_that_power_factor_per_cm3": {"300 K": 6e+20, "600 K": 1e+21, "900 K": 1e+21}, "seebeck_coefficient_at_that_power_factor_microvolt_per_K": {"300 K": 158, "600 K": 188, "900 K": 222}, "gap_of_these_bands_eV": 0.85}, "ground_state": {"method": "r²SCAN", "program": "dft", "energy_above_hull_meV_per_atom": 37, "magnetic_order": "none"}, "notes_on_the_results": {"notes": ["The undoped crystal's own electrons and holes change the coefficient by 10 μV/K or more up to 10¹⁸ per cm³ at 600 K and up to 10¹⁹ at 900 K, and the second set's often at heavier doping and lower temperature too. Those values, of which some even have their sign reversed, hang on the gap, and on giving electrons and holes the same relaxation time. r²SCAN usually makes a gap too narrow. HSE06 gives these bands a gap of 1.99 eV.", "The bands have a gap of 0.85 eV, against a gap of 0.88 eV without spin–orbit coupling.", "Within 0.3 eV of their top, the valence bands have maxima at M (3 valleys), at a point near k = (0.36, −0.18, 0.36) (6 valleys, 0.09 eV lower), at a point near k = (0.33, 0.33, 0.36) (2 valleys, 0.12 eV lower) and at Γ (one valley, 0.14 eV lower). Here k is in the reciprocal axes of the conventional cell. Valleys with a barrier of under 15 meV between them count as one. Where two bands cross, the interpolation can make the crossing look like a valley.", "The sums count the calculated bands' states within 1.2 eV of the band edges, with BoltzTraP2's limit on the Fermi function's argument (fd._FD_XMAX) set to 60. For the second set, our script finds the mean squared velocity at each energy in bins of 0.005 meV, on up to eight randomly shifted k-meshes.", "BoltzTraP2 interpolated the bands from 191 k-points that symmetry leaves distinct, and misses further points near the edges by about 3 meV. The crystal's lattice planes lie up to 10.1 Å apart, so each k-point near a band edge was put on a line of 16 across the zone, at right angles to those planes. As a check, the sums were repeated with lines of half as many, and with a Fourier series that is smoother from one line to the next, each time with other random shifts. That changes the given tables of Seebeck coefficients and conductivities by 5% or less, with a coefficient's size taken as at least 86 μV/K and at most 500.", "The undoped values hang on the gap, and the coefficient above all on the assumption that electrons and holes have the same relaxation time. At 600 K they hold only for a perfect crystal, since a real one's defects can outnumber so few carriers. At 300 K so few carriers cross the gap that they aren't given.", "The highest power factor is sought among the dopings of 10¹⁷ to 10²¹ per cm³ that give the coefficient the carriers' own sign, and leave the Fermi level within 0.5 eV of the gap. At 600 and 900 K it is still rising at one of those limits."]}, "run_times": {"this_property": ["r²SCAN+SOC single point with band energies, 2 runs (18 atoms, 75 k-points): 31 s (bands at 28 k-points) and 55 s (bands at 83 k-points) on 16 vCPUs (Intel Xeon).", "r²SCAN+SOC single point with band energies (18 atoms, 75 k-points, bands at 126 k-points): 47 s on 16 vCPUs (Intel Xeon).", "BoltzTraP2, band interpolation and Boltzmann transport, 3 runs (18 atoms, 8 bands): from 14 s (99 irreducible k-points) to 18 s (191 irreducible k-points) on 4 vCPUs (Intel Xeon), summing to 48 s.", "BoltzTraP2, band interpolation and search for valleys (18 atoms, 8 bands, 71 irreducible k-points): 2 s on 4 vCPUs (AMD EPYC).", "Together these used 39 vCPU-minutes."]}}